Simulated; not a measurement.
{"formula": "Ca3Pd8Sb", "space_group": "R3m", "property": "electric field gradients and quadrupole couplings", "method": {"name": "r²SCAN", "program": "our DFT code", "known_error": "In our tests on 74 crystals, 83 quadrupole couplings of various elements lay typically 10% from the measured ones, and within 25% four times in five, though small ones can be far off."}, "notes": ["The gradients are for atoms at rest. Vzz is the tensor's principal value of largest size. A coupling is the size of eQVzz/h, for the isotope's tabulated quadrupole moment Q (Stone, IAEA, INDC(NDS)-0833, 2021). A site's number counts its element's sites in the structure's order.", "Spin–orbit coupling is left out, which can move the gradients at and beside Sb. In our tests it moved some heavy elements' by next to nothing, and Bi's in Bi₂Se₃ by over half."], "caution": "Some of these results are doubtful; see the notes after them.", "values": {"sites": {"Ca1": {"Vzz_1e21_V_per_m2": 0.81, "asymmetry": 0.0, "isotope": "43Ca", "quadrupole_coupling_size_MHz": 0.801, "highest_NQR_line_MHz": 0.172}, "Ca2": {"Vzz_1e21_V_per_m2": -0.22, "asymmetry": 0.0, "isotope": "43Ca", "quadrupole_coupling_size_MHz": 0.213, "highest_NQR_line_MHz": 0.046}, "Ca3": {"Vzz_1e21_V_per_m2": 1.56, "asymmetry": 0.0, "isotope": "43Ca", "quadrupole_coupling_size_MHz": 1.54, "highest_NQR_line_MHz": 0.329}, "Pd1": {"Vzz_1e21_V_per_m2": -5.95, "asymmetry": 0.0, "isotope": "105Pd", "quadrupole_coupling_size_MHz": 94.9, "highest_NQR_line_MHz": 28.5}, "Pd2": {"Vzz_1e21_V_per_m2": -8.87, "asymmetry": 0.0, "isotope": "105Pd", "quadrupole_coupling_size_MHz": 142, "highest_NQR_line_MHz": 42.5}, "Pd3": {"Vzz_1e21_V_per_m2": -9.01, "asymmetry": 0.31, "isotope": "105Pd", "quadrupole_coupling_size_MHz": 144, "highest_NQR_line_MHz": 42.4}, "Pd4": {"Vzz_1e21_V_per_m2": -9.45, "asymmetry": 0.08, "isotope": "105Pd", "quadrupole_coupling_size_MHz": 151, "highest_NQR_line_MHz": 45.2}, "Sb": {"Vzz_1e21_V_per_m2": 3.05, "asymmetry": 0.0, "Vzz_axis": "along c", "isotope": "121Sb", "quadrupole_coupling_size_MHz": 40.1, "highest_NQR_line_MHz": 12.0}}}, "structure": {"cell": {"a": 5.431, "c": 26.477}, "sites": [["Ca", "3a", 0, 0, 0], ["Ca", "3a", 0, 0, 0.1307], ["Ca", "3a", 0, 0, 0.5176], ["Pd", "3a", 0, 0, 0.3159], ["Pd", "3a", 0, 0, 0.8172], ["Pd", "9b", 0.1651, 0.8349, 0.4018], ["Pd", "9b", 0.1665, 0.8335, 0.8997], ["Sb", "3a", 0, 0, 0.6493]], "relaxed_in": "r²SCAN", "starting_structure": "a calculated one from the Alexandria database"}, "ground_state": {"method": "r²SCAN", "program": "our DFT code", "energy_above_hull_meV_per_atom": 92, "magnetic_order": "none"}, "notes_on_the_results": {"notes": ["By Löwdin's projections, Sb's p orbital along the axis of Vzz holds 1.07 electrons, and the two across it 1.14 each on average. These counts move charge from anions to cations, so they compare only between sites with like neighbours, and to about 0.03 electron. In our tests an imbalance of under 0.2 electron followed the gradient poorly.", "The gradient at Pd1, Pd2, Pd3 and Pd4 is what is left of large parts that cancel. In our repeats of gradients over 0.3 × 10²¹ V/m² that passed our other checks, our DFT code's and VASP's sizes differed by over a quarter at 3 of 36 sites of Pd and 12 of 55 of Pt.", "At Ca1, Ca2, Ca3, Pd1, Pd2, Pd3 and Pd4, a coarser mesh of k-points may change the gradient by up to a quarter, or by 0.04 × 10²¹ V/m² where it is small."]}, "run_times": {"this_property": ["Our DFT code, r²SCAN single point with electric field gradients (12 atoms, 864 k-points): 19 s on 16 vCPUs (Intel Xeon).", "Our DFT code, r²SCAN single point with electric field gradients (12 atoms, 500 k-points): 2.0 min on 4 vCPUs (Intel Xeon).", "Our DFT code, r²SCAN single point (12 atoms, 500 k-points): 2.8 min on 4 vCPUs (Intel Xeon).", "Together these used 24 vCPU-minutes."]}}